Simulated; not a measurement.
{"molecule": "WCl5(NH2)", "what": "How amidopentachlorotungsten ionises, takes up an electron and breaks into ions, in the gas", "formula": "H2Cl5NW", "ligands": {"NH2": "amido"}, "about": "Each species is calculated as one molecule in vacuum, in its lowest form found. Molecules are chosen to fill series, and some have never been made.", "series": ["The ions of WCl5X, in the gas", "The ions of WClₙ(NH2), in the gas", "Ions by the loss of Cl from WCl5X, in the gas", "Ions by the loss of Cl from WClₙ(NH2), in the gas", "Ions by the loss of X from WCl5X, in the gas", "Ions by the loss of NH2 from WClₙ(NH2), in the gas"], "method": {"program": "PySCF 2.15.1, with density fitting. Our own code converges most of its orbitals, by direct minimisation, moves the atoms, and does some of its sums in a faster order.", "structures": "Relaxed in ωB97X-D3(BJ) and def2-TZVP (def2-SVP on C and H past 12 atoms), with core potentials beyond Kr, and with diffuse s and p functions for an anion. Differences of its forces gave the harmonic vibrations. Hirshfeld's charges and spins rest on spherical, spin-restricted Hartree–Fock atoms in their ground configurations, with fractional fillings.", "search": "A neutral's shapes, conformers and spins were searched with the learned potential OrbMol-v2, and then with DFT. Each ion was relaxed in its likely spins, first in def2-SVP, from the neutral's structure, from forms that the potential proposed and, with up to 8 atoms, from stretched and bent ones. It's the lowest form that any start reached, even if its bonds changed. Other isomers weren't searched for, and may lie lower.", "energies": "Differences of single points on those structures, with all electrons and scalar relativity (X2C), in x2c-TZVPPall with diffuse s, p and d functions (on H, x2c-TZVPall with a diffuse s). Each electronic state is the lowest found in ωB97X-D3(BJ), and the other methods start from it. Open shells are unrestricted, and so is a singlet where that was found to lower it. The main method is ωB97M-V, whose VV10 term is added after convergence, and B2GP-PLYP is a double hybrid. Each species has the spin that is lowest in ωB97M-V, unless all three other functionals put another lower. PBE0, and r²SCAN more so, tend to spread a hole or an extra electron too widely, which makes such ions too stable. An anion counts only if it holds its electron, in ωB97M-V and at its own structure, since the energy of one that doesn't depends on the basis.", "CCSD(T)": "On BHandHLYP's determinant of the same state, in x2c-QZVPPall with diffuse s to f functions (on H, x2c-TZVPPall with diffuse s and p). The empty orbitals are cut to the natural ones with fillings over about 10⁻⁴, and MP2 adds the rest. The valence is correlated, with the outer core of groups 1 to 12 and the filled d shell of groups 13 and 14. It isn't extrapolated to a complete basis.", "shared_terms": "Every method's value includes the same spin–orbit shift, from two-component X2C with Boettger's screening, in a split-valence basis, with 30% exact and 70% non-collinear Slater exchange, whose spin part is scaled where a transition metal's spin would otherwise change. In tests that scaling itself lowered a state by up to 0.14 eV (2% of an ionisation energy), and which states had it isn't recorded. The shift can also miss much of a degenerate level's lowering, which matters most in small radicals of heavy metals. Adiabatic values and thresholds are for 0 K, with the same unscaled zero-point energies. Vertical ones have none. An affinity is positive where the anion lies below the neutral.", "neutrals_whose_search_was_refined_in_PBE0-D3(BJ)_in_dft": ["WCl5(NH2)", "WCl4(NH2)", "WCl5", "NH2"]}, "checks_against_measurements": ["On 24 measured vertical ionisation energies of transition metals' compounds (d⁰ and d¹⁰ halides and oxides, metallocenes and two carbonyls), ωB97M-V is off by a mean of 0.22 eV (2.3%), which passes the limit of 5% that was set beforehand, as do its trends. It had no case like this one, so this counts as unchecked.", "On 23 measured adiabatic ionisation energies of transition metals' compounds (small oxides, carbonyls, Cp compounds and three monofluorides), ωB97M-V is off by a mean of 0.22 eV (2.9%), which passes the limit of 5% that was set beforehand, as do its trends. It had no case like this one, so this counts as unchecked.", "On 36 measured adiabatic electron affinities of transition metals' compounds (mostly oxides and carbonyls, with only two halides), ωB97M-V is off by a mean of 0.20 eV (9.8%), which passes the limit of 12% that was set beforehand, as do its trends. It had no case like this one, so this counts as unchecked.", "On 14 measured vertical detachment energies (two thirds of them of metal halides' closed-shell anions), ωB97M-V is off by a mean of 0.13 eV (2.7%), but that is too few to judge. It gave no value for 1 more. Its mean signed error is -2.0%, and its largest is 0.22 eV. Its differences between related molecules are 17% off, and 5 of the 5 that are clearly not zero have the right sign. The other methods' mean errors are PBE0-D3(BJ) 11.1% on 14, r²SCAN-D4 15.0% on 14, B2GP-PLYP-D3(BJ) 5.4% on 14, CCSD(T) 1.2% on 14.", "On 16 measured thresholds of dissociative ionisation (of halomethanes, three hydrides and three carbonyls), ωB97M-V is off by a mean of 0.25 eV (2.1%), which passes the limit of 3% that was set beforehand, as do its trends. It had no case like this one, so this counts as unchecked.", "Vertical affinities and the other thresholds have no check of their own."], "check_of_the_search": "120 of these molecules, of up to 25 atoms, were drawn at random and calculated again from other starts, with twice the search. Of 63 main-group ones, 59 kept their ionisation energies and adiabatic affinity within 0.05 eV (about 0.5% of an ionisation energy), and in 1 a value changed by over 0.2 eV or only one search found the ion. Of 57 with a transition metal, 54 kept their ionisation energies and adiabatic affinity within 0.05 eV (about 0.5% of an ionisation energy), and in none a value changed by over 0.2 eV or only one search found the ion.", "check_in_a_second_code": "Psi4 1.11 repeated ωB97M-V's single points for 56 small molecules drawn at random, from its own first guess and with no search for the electronic state. Of 99 adiabatic ionisation energies and affinities, 88 agree within 0.02 eV (about 0.2% of an ionisation energy, or 1% of an affinity), and 9 differ by over 0.1 eV. In 8 of those Psi4's total energies are the higher, as they would be if it stopped in a higher state. The median difference is 0.3 meV. ", "doubts": ["Some of these results are doubtful; see the notes after them."], "ionisation": {"vertical_ionisation_energy": {"eV": {"ωB97M-V": 10.49, "PBE0-D3(BJ)": 10.06, "r²SCAN-D4": 9.78, "B2GP-PLYP-D3(BJ)": 10.34, "CCSD(T)": 10.39}, "agreement": "They agree on its sign, and span 0.71 eV (7% of ωB97M-V's).", "of_which_eV": {"spin–orbit": 0.0}}, "adiabatic_ionisation_energy": {"eV": {"ωB97M-V": 9.47, "PBE0-D3(BJ)": 9.3, "r²SCAN-D4": 9.2, "B2GP-PLYP-D3(BJ)": 9.39, "CCSD(T)": 9.51}, "agreement": "They agree on its sign, and span 0.31 eV (3% of ωB97M-V's).", "of_which_eV": {"zero-point": -0.06, "spin–orbit": 0.02}}, "the_ion's_relaxation_from_the_neutral's_structure_in_ωB97M-V_eV": -0.99, "the_orbital_that_is_emptied_in_ωB97M-V": {"percent_on": {"Cl 3p": 48, "N 2p": 48, "W 5d": 4}, "rms_radius_Å": 2.2, "without_that_electron_it_is_a": "doublet"}}, "attachment": {"vertical_electron_affinity": {"eV": {"ωB97M-V": 3.75, "PBE0-D3(BJ)": 3.45, "r²SCAN-D4": 3.21, "B2GP-PLYP-D3(BJ)": 3.29, "CCSD(T)": 3.52}, "agreement": "They agree on its sign, and span 0.54 eV (14% of ωB97M-V's).", "of_which_eV": {"spin–orbit": 0.14}}, "adiabatic_electron_affinity": {"eV": {"ωB97M-V": 4.04, "PBE0-D3(BJ)": 3.7, "r²SCAN-D4": 3.5, "B2GP-PLYP-D3(BJ)": 3.61, "CCSD(T)": 3.81}, "agreement": "They agree on its sign, and span 0.54 eV (13% of ωB97M-V's).", "of_which_eV": {"zero-point": 0.04, "spin–orbit": 0.1}}, "anion's_vertical_detachment_energy": {"eV": {"ωB97M-V": 4.23, "PBE0-D3(BJ)": 3.88, "r²SCAN-D4": 3.6, "B2GP-PLYP-D3(BJ)": 3.74, "CCSD(T)": 3.96}, "agreement": "They agree on its sign, and span 0.63 eV (15% of ωB97M-V's).", "of_which_eV": {"spin–orbit": 0.1}}, "the_ion's_relaxation_from_the_neutral's_structure_in_ωB97M-V_eV": -0.28, "the_extra_electron's_orbital_in_the_relaxed_anion_in_ωB97M-V": {"percent_on": {"W 5d": 65, "Cl 3p": 28}, "rms_radius_Å": 1.7, "without_that_electron_it_is_a": "singlet"}}, "breaking": {"a_threshold_is": "The least energy that an electron has to bring, for two parts at rest in their lowest forms. An ion can appear later than that, since no barrier or rate of breaking is calculated, and attachment happens only at the molecule's resonances, which aren't calculated either. A negative threshold means that the step gives out energy. To break a bond into neutrals or an ion pair, an electron usually has to excite the molecule first, which can take several eV more than the energy given. Only the breaks that are listed were calculated, and another, such as one within a ligand or the loss of H2 or HX, may need less.", "breaks": [{"parts": [{"species": "WCl4(NH2)", "name": "amidotetrachlorotungsten", "spins": {"WCl4(NH2)": "doublet", "WCl4(NH2)⁺": "singlet", "WCl4(NH2)⁻": "triplet"}, "in_ωB97M-V_eV": {"adiabatic ionisation energy": 8.53, "adiabatic electron affinity": 3.13}}, {"species": "Cl", "name": "chlorine atom", "spins": {"Cl": "doublet", "Cl⁺": "triplet", "Cl⁻": "singlet"}, "in_ωB97M-V_eV": {"adiabatic ionisation energy": 12.99, "adiabatic electron affinity": 3.59}}], "thresholds": [{"bond dissociation energy at 0 K": "WCl5(NH2) → WCl4(NH2) + Cl", "eV": {"ωB97M-V": 1.7, "PBE0-D3(BJ)": 1.95, "r²SCAN-D4": 2.2, "B2GP-PLYP-D3(BJ)": 2.11, "CCSD(T)": 1.93}, "agreement": "They agree on its sign, and span 0.50 eV (29% of ωB97M-V's).", "of_which_eV": {"zero-point": -0.04, "spin–orbit": -0.12}}, {"dissociative ionisation": "e⁻ + WCl5(NH2) → WCl4(NH2)⁺ + Cl + 2 e⁻", "eV": {"ωB97M-V": 10.22, "PBE0-D3(BJ)": 10.23, "r²SCAN-D4": 10.28, "B2GP-PLYP-D3(BJ)": 10.26, "CCSD(T)": 10.26}, "agreement": "They agree on its sign, and span 0.06 eV (1% of ωB97M-V's).", "of_which_eV": {"zero-point": -0.02, "spin–orbit": -0.06}, "dissociation_energy_of_WCl5(NH2)⁺_into_these_in_ωB97M-V_eV": 0.76}, {"dissociative ionisation": "e⁻ + WCl5(NH2) → WCl4(NH2) + Cl⁺ + 2 e⁻", "eV": {"ωB97M-V": 14.68, "PBE0-D3(BJ)": 14.92, "r²SCAN-D4": 15.23, "B2GP-PLYP-D3(BJ)": 15.0, "CCSD(T)": 14.83}, "agreement": "They agree on its sign, and span 0.55 eV (4% of ωB97M-V's).", "of_which_eV": {"zero-point": -0.04, "spin–orbit": -0.09}, "dissociation_energy_of_WCl5(NH2)⁺_into_these_in_ωB97M-V_eV": 5.22}, {"dissociative attachment": "e⁻ + WCl5(NH2) → WCl4(NH2)⁻ + Cl", "eV": {"ωB97M-V": -1.43, "PBE0-D3(BJ)": -0.91, "r²SCAN-D4": -0.5, "B2GP-PLYP-D3(BJ)": -0.73, "CCSD(T)": -1.09}, "agreement": "They agree on its sign, and span 0.93 eV (65% of ωB97M-V's).", "of_which_eV": {"zero-point": -0.07, "spin–orbit": -0.08}, "dissociation_energy_of_WCl5(NH2)⁻_into_these_in_ωB97M-V_eV": 2.61}, {"dissociative attachment": "e⁻ + WCl5(NH2) → WCl4(NH2) + Cl⁻", "eV": {"ωB97M-V": -1.89, "PBE0-D3(BJ)": -1.57, "r²SCAN-D4": -1.37, "B2GP-PLYP-D3(BJ)": -1.4, "CCSD(T)": -1.59}, "agreement": "They agree on its sign, and span 0.52 eV (28% of ωB97M-V's).", "of_which_eV": {"zero-point": -0.04, "spin–orbit": -0.08}, "dissociation_energy_of_WCl5(NH2)⁻_into_these_in_ωB97M-V_eV": 2.15}, {"ion pair": "e⁻ + WCl5(NH2) → WCl4(NH2)⁺ + Cl⁻ + e⁻", "eV": {"ωB97M-V": 6.64, "PBE0-D3(BJ)": 6.71, "r²SCAN-D4": 6.71, "B2GP-PLYP-D3(BJ)": 6.76, "CCSD(T)": 6.74}, "agreement": "They agree on its sign, and span 0.12 eV (2% of ωB97M-V's).", "of_which_eV": {"zero-point": -0.02, "spin–orbit": -0.02}}]}, {"parts": [{"species": "WCl5", "name": "tungsten pentachloride", "spins": {"WCl5": "doublet", "WCl5⁺": "singlet", "WCl5⁻": "triplet"}, "in_ωB97M-V_eV": {"adiabatic ionisation energy": 8.82, "adiabatic electron affinity": 3.58}}, {"species": "NH2", "name": "amino radical", "spins": {"NH2": "doublet", "NH2⁺": "triplet", "NH2⁻": "singlet"}, "in_ωB97M-V_eV": {"adiabatic ionisation energy": 11.11, "adiabatic electron affinity": 0.67}}], "thresholds": [{"bond dissociation energy at 0 K": "WCl5(NH2) → WCl5 + NH2", "eV": {"ωB97M-V": 2.1, "PBE0-D3(BJ)": 2.25, "r²SCAN-D4": 2.39, "B2GP-PLYP-D3(BJ)": 2.47, "CCSD(T)": 2.35}, "agreement": "They agree on its sign, and span 0.37 eV (18% of ωB97M-V's).", "of_which_eV": {"zero-point": -0.22, "spin–orbit": -0.11}}, {"dissociative ionisation": "e⁻ + WCl5(NH2) → WCl5⁺ + NH2 + 2 e⁻", "eV": {"ωB97M-V": 10.92, "PBE0-D3(BJ)": 10.8, "r²SCAN-D4": 10.72, "B2GP-PLYP-D3(BJ)": 10.87, "CCSD(T)": 10.97}, "agreement": "They agree on its sign, and span 0.25 eV (2% of ωB97M-V's).", "of_which_eV": {"zero-point": -0.2, "spin–orbit": 0.0}, "dissociation_energy_of_WCl5(NH2)⁺_into_these_in_ωB97M-V_eV": 1.45}, {"dissociative ionisation": "e⁻ + WCl5(NH2) → WCl5 + NH2⁺ + 2 e⁻", "eV": {"ωB97M-V": 13.2, "PBE0-D3(BJ)": 13.35, "r²SCAN-D4": 13.47, "B2GP-PLYP-D3(BJ)": 13.55, "CCSD(T)": 13.48}, "agreement": "They agree on its sign, and span 0.35 eV (3% of ωB97M-V's).", "of_which_eV": {"zero-point": -0.28, "spin–orbit": -0.11}, "dissociation_energy_of_WCl5(NH2)⁺_into_these_in_ωB97M-V_eV": 3.74}, {"dissociative attachment": "e⁻ + WCl5(NH2) → WCl5⁻ + NH2", "eV": {"ωB97M-V": -1.48, "PBE0-D3(BJ)": -1.04, "r²SCAN-D4": -0.74, "B2GP-PLYP-D3(BJ)": -0.8, "CCSD(T)": -1.11}, "agreement": "They agree on its sign, and span 0.74 eV (50% of ωB97M-V's).", "of_which_eV": {"zero-point": -0.24, "spin–orbit": -0.05}, "dissociation_energy_of_WCl5(NH2)⁻_into_these_in_ωB97M-V_eV": 2.56}, {"dissociative attachment": "e⁻ + WCl5(NH2) → WCl5 + NH2⁻", "eV": {"ωB97M-V": 1.42, "PBE0-D3(BJ)": 1.71, "r²SCAN-D4": 1.85, "B2GP-PLYP-D3(BJ)": 1.82, "CCSD(T)": 1.63}, "agreement": "They agree on its sign, and span 0.43 eV (30% of ωB97M-V's).", "of_which_eV": {"zero-point": -0.23, "spin–orbit": -0.11}, "dissociation_energy_of_WCl5(NH2)⁻_into_these_in_ωB97M-V_eV": 5.46}, {"ion pair": "e⁻ + WCl5(NH2) → WCl5⁻ + NH2⁺ + e⁻", "eV": {"ωB97M-V": 9.63, "PBE0-D3(BJ)": 10.05, "r²SCAN-D4": 10.35, "B2GP-PLYP-D3(BJ)": 10.28, "CCSD(T)": 10.02}, "agreement": "They agree on its sign, and span 0.72 eV (7% of ωB97M-V's).", "of_which_eV": {"zero-point": -0.3, "spin–orbit": -0.05}}]}], "notes": ["In ωB97M-V the lowest dissociative ionisation here is e⁻ + WCl5(NH2) → WCl4(NH2)⁺ + Cl + 2 e⁻, at 10.22 eV. It's the lowest in the other methods too.", "In ωB97M-V the lowest dissociative attachment here is e⁻ + WCl5(NH2) → WCl4(NH2) + Cl⁻, at -1.89 eV. It's the lowest in the other methods too."]}, "structures": [{"species": "WCl5(NH2)", "spin": "singlet", "in_ωB97X-D3(BJ)": {"parts": [{"part": "W", "count": 1, "Hirshfeld_charge_e": 0.59}, {"part": "Cl", "count": 3, "distances_Å": {"W–Cl": 2.305}, "Hirshfeld_charge_e": -0.14}, {"part": "Cl", "count": 2, "distances_Å": {"W–Cl": 2.277}, "Hirshfeld_charge_e": -0.09}, {"part": "NH2", "count": 1, "distances_Å": {"W–N": 1.935}, "Hirshfeld_charge_e": 0.03}], "angles_degrees": {"Cl–W–Cl": [85, 91, 97, 166, 169], "Cl–W–N": [83, 95, 180]}, "zero_point_energy_eV": 0.922, "atoms_Å": "W 0.000 0.000 0.000; Cl -1.573 -0.024 -1.685; Cl -1.601 -1.122 1.210; Cl -0.630 1.975 0.942; Cl 1.019 -1.967 -0.528; Cl 1.306 1.113 -1.530; N 1.318 0.024 1.417; H 1.392 0.761 2.103; H 2.008 -0.701 1.556"}}, {"species": "WCl5(NH2)⁺", "spin": "doublet", "⟨S²⟩_in_ωB97M-V": 0.76, "starts_relaxed": {"by the learned potential": 20, "by DFT": 4}, "in_ωB97X-D3(BJ)": {"parts": [{"part": "W", "count": 1, "Hirshfeld_charge_e": 0.61, "Hirshfeld_spin": 0.0}, {"part": "Cl", "count": 2, "distances_Å": {"W–Cl": 2.252}, "Hirshfeld_charge_e": 0.0, "Hirshfeld_spin": 0.06}, {"part": "Cl", "count": 1, "distances_Å": {"W–Cl": 2.184}, "Hirshfeld_charge_e": 0.09, "Hirshfeld_spin": -0.01}, {"part": "Cl", "count": 2, "distances_Å": {"W–Cl": 2.248}, "Hirshfeld_charge_e": -0.01, "Hirshfeld_spin": 0.0}, {"part": "NH2", "count": 1, "distances_Å": {"W–N": 2.224}, "Hirshfeld_charge_e": 0.31, "Hirshfeld_spin": 0.9}], "angles_degrees": {"Cl–W–Cl": [89, 98, 100, 161, 165], "Cl–W–N": [80, 82, 180]}, "zero_point_energy_eV": 0.864, "atoms_Å": "W 0.000 0.000 0.000; Cl 0.424 -1.970 -1.006; Cl 0.592 -0.496 2.043; Cl -0.630 2.142 0.293; Cl -2.159 -0.605 0.165; Cl 1.998 0.738 -0.718; N -0.606 0.504 -2.079; H -1.560 0.415 -2.434; H 0.036 0.848 -2.796"}}, {"species": "WCl5(NH2)⁻", "spin": "doublet", "⟨S²⟩_in_ωB97M-V": 0.76, "starts_relaxed": {"by the learned potential": 20, "by DFT": 2}, "in_ωB97X-D3(BJ)": {"parts": [{"part": "W", "count": 1, "Hirshfeld_charge_e": 0.46, "Hirshfeld_spin": 0.79}, {"part": "Cl", "count": 1, "distances_Å": {"W–Cl": 2.41}, "Hirshfeld_charge_e": -0.35, "Hirshfeld_spin": 0.07}, {"part": "Cl", "count": 2, "distances_Å": {"W–Cl": 2.338}, "Hirshfeld_charge_e": -0.25, "Hirshfeld_spin": 0.0}, {"part": "Cl", "count": 2, "distances_Å": {"W–Cl": 2.351}, "Hirshfeld_charge_e": -0.27, "Hirshfeld_spin": 0.06}, {"part": "NH2", "count": 1, "distances_Å": {"W–N": 1.926}, "Hirshfeld_charge_e": -0.08, "Hirshfeld_spin": 0.02}], "angles_degrees": {"Cl–W–Cl": [86, 90, 93, 94, 171, 173], "Cl–W–N": [86, 94, 180]}, "zero_point_energy_eV": 0.883, "atoms_Å": "W 0.000 0.000 0.000; Cl -1.632 -0.047 -1.772; Cl -1.609 -1.131 1.264; Cl -0.764 2.057 0.843; Cl 0.961 -2.051 -0.631; Cl 1.365 1.121 -1.532; N 1.304 0.039 1.418; H 1.370 0.788 2.093; H 1.991 -0.689 1.559"}}], "notes_on_the_results": {"doubts": ["ωB97M-V is 0.39 eV from CCSD(T) for e⁻ + WCl5(NH2) → WCl5⁻ + NH2⁺ + e⁻ (and over 0.35 eV for 1 more threshold), so the main value is unsure.", "CCSD(T) is unsure, since its triples move it by 0.87 eV for e⁻ + WCl5(NH2) → WCl5⁻ + NH2⁺ + e⁻ (and over 0.6 eV for 3 more thresholds).", "In B2GP-PLYP-D3(BJ), WCl5(NH2)⁻ at the neutral's structure slid away from the electronic state that it started in."]}, "run_times": ["ωB97X-D3(BJ) relaxations of a neutral species, with its vibrations, and its single points in four functionals and with spin–orbit coupling, and its ions at that structure, its Hartree–Fock orbitals and its dipole in small fields, in PySCF, 3 runs (6 to 9 atoms): 1,777 to 2,395 s each on 8 vCPUs (AMD EPYC).", "CCSD(T) in a quadruple-zeta basis, in PySCF, 18 runs (6 to 9 atoms): 401 to 19,233 s each on 32 vCPUs (AMD EPYC, Intel Xeon).", "search over the ions' shapes, conformers and spins, with the learned potential OrbMol-v2, 4 runs (3 to 9 atoms): 16 to 48 s each on 4 vCPUs (AMD EPYC).", "ωB97X-D3(BJ) relaxations of a cation, with its vibrations, and its single points in four functionals and with spin–orbit coupling, in PySCF, 3 runs (6 to 9 atoms): 1,019 to 2,127 s each on 8 vCPUs (AMD EPYC).", "ωB97X-D3(BJ) relaxations of an anion, with its vibrations, and its single points in four functionals and with spin–orbit coupling, in PySCF, 3 runs (6 to 9 atoms): 2,280 to 2,938 s each on 8 vCPUs (AMD EPYC, Intel Xeon).", "ωB97X-D3(BJ) relaxations of a neutral species, with its vibrations, and its single points in four functionals and with spin–orbit coupling, and its ions at that structure, its Hartree–Fock orbitals and its dipole in small fields, in PySCF, 2 runs (1 to 3 atoms): 20 to 36 s each on 4 vCPUs (AMD EPYC).", "CCSD(T) in a quadruple-zeta basis, in PySCF, 6 runs (1 to 3 atoms): 6 to 10 s each on 4 vCPUs (AMD EPYC).", "ωB97X-D3(BJ) relaxations of a cation, with its vibrations, and its single points in four functionals and with spin–orbit coupling, in PySCF, 2 runs (1 to 3 atoms): 14 to 22 s each on 4 vCPUs (AMD EPYC).", "ωB97X-D3(BJ) relaxations of an anion, with its vibrations, and its single points in four functionals and with spin–orbit coupling, in PySCF, 2 runs (1 to 3 atoms): 13 to 26 s each on 4 vCPUs (AMD EPYC)."]}